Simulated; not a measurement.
{"kind": "a ferroelectric domain wall's energy and its barrier to moving", "material": "Hf₀.₇₅Zr₀.₂₅O₂ (ordered, with one Zr in each 12-atom cell)", "phase": "the polar orthorhombic phase (Pca2₁), with its long axis a, its polar and spacer layers of oxygen stacked along b, and its polar axis c. Its non-polar parent is taken as the cubic fluorite", "condition": "on its own relaxed lattice", "wall": "180° wall on (110), a twin that exchanges a and b, by the operation (b,−a,−c)", "domains": "B is A under the operation (b,−a,−c) about a cation's site of the cubic fluorite. The tetragonal pattern is the oxygen columns' alternating shift along a.", "route": "As the wall moves, each oxygen stays within its own tetrahedron of cations.", "method": "Plane-wave PAW DFT at 0 K, with no applied field and no zero-point energy, in our DFT code, whose builds are named with the runs below. The main method is r²SCAN+rVV10, on whose forces the structures were relaxed. The periodic cell has 180 sites and two walls, and is 54 Å long. Its first two vectors are the single domain's, and its third was free. The two domains were joined at a plane and relaxed, from 1 start. The learned potential PET-MAD then relaxed 15 shaken or shifted copies of one wall, and DFT tried 1 of the other forms that it found. The step is a climbing elastic band of 9 images, on which one wall moves by 3.63 Å to its next like place, everywhere at once. PET-MAD relaxed 4 starting paths, and DFT 2 of them, with steps that the potential proposed. For those starts and steps, a rough term for long-range electric fields was added to the potential. All that was done again in r²SCAN and PBEsol, each from its own relaxed crystal. The values in LDA and HSE06 are single points on the main method's structures, stretched to each one's own lattice, which tend to agree better than separate relaxations would. Our DFT code's energies are on a 4×3×1 k-mesh through Γ, where the relaxations had it shifted, at a cutoff of 540 eV (510 in HSE06). Its search for lower electronic states was on for each of those points, which were closed shells, without spin. A real wall moves far more easily, by small nuclei and with the help of heat.", "numerical_checks": "In a few early wurtzites and PbTiO₃, VASP's wall energies and barriers on the same structures lay within 3% of these. In 19 walls a search three times as wide changed no energy by over 0.1%, and lowered no barrier by over 3.4 mJ/m² (7%). In short cells of 17 wurtzites and PbTiO₃ the RPA's wall energies lay 3 to 14% over r²SCAN's, and its barriers within 9%. In AgI, CuI and CuBr its energies were 25 to 290% higher, and its barriers up to 41%. In nine fluorites its energies lay within 3%, but for the Pbca wall's, which were about 10 mJ/m² (35 to 71%) lower, and its barriers were up to 54% higher. In longer cells GaN's values moved by under 1%, and the energy and barrier of PbTiO₃'s 90° wall by 1.5 and 11%.", "series": ["Domain walls in Hf₀.₇₅Zr₀.₂₅O₂ (ordered, with one Zr in each 12-atom cell), on its own relaxed lattice, changing the wall", "The 180° wall on (110), a twin that exchanges a and b, by the operation (b,−a,−c), moving so that each oxygen stays within its own tetrahedron of cations, in crystals of the fluorite family on their own lattices, changing the crystal"], "lab_check": "No measured wall energy, barrier or binding energy was found for HfO₂ or ZrO₂, so these values are unchecked. Of the first twelve 180° walls calculated in Hf₀.₅Zr₀.₅O₂, the main method's lowest is the one that is locally Pbca, which is the one that has been imaged (PMC8814215). That is a weak test, since earlier calculations agree. A preprint's line scans find more La at two of HfO₂'s walls than in the domains (arXiv:2603.15041), and our mark, set beforehand, was that La paired with a vacancy binds by over 0.05 eV at more than half of the walls. It does so at four of the six that were calculated, one of them by only 0.07 eV, and the other two give no binding, since the vacancy hops. That too is weak, as it tests only a sign, and our rule for telling a hop was settled after those runs.", "doubts": ["In r²SCAN: The cell's two walls aren't alike, so the energy rests on their mean, while the step is one's.", "Some of these results are doubtful; see the notes after them."], "wall_energy_mJ_per_m2": {"r²SCAN+rVV10": 558.9, "r²SCAN": 528.2, "PBEsol": 513.8, "LDA": 557.5, "HSE06": 504.8}, "barrier_to_one_step_mJ_per_m2": {"r²SCAN+rVV10": 101.5, "r²SCAN": 100.3, "PBEsol": 96.7, "LDA": 93.5, "HSE06": 93.3}, "agreement": "The methods agree on the sign of the wall's energy, and span 10% of the largest value. The methods agree on the sign of the barrier, and span 8% of the largest value.", "frame": "The wall lies in the xy plane, with the domain A above it and B below, and a step moves it upwards, so that B grows. From the non-polar parent, A's cations are shifted against its anions towards +x, and B's towards −x, and at a 90° wall both towards +z as well. A row is a line of atoms along x.", "in_r²SCAN+rVV10": {"single_domain": {"lattice_Å": {"a": 5.241, "b": 5.028, "c": 5.053}, "change_of_polarisation_as_the_wall_passes_by_Berry_phases_µC_per_cm2": 108.0}, "expansion_across_the_wall_pm": 7, "offset_of_A's_cation_lattice_from_B's_along_x_and_y_pm": [-14, 1], "rows_across_the_wall": {"columns": "element, height above the wall (Å), shift along x (Å) from the middle of its four cations in the cubic parent", "rows": ["O -7.2 0.013", "O -7.2 0.557", "O -5.4 0.004", "O -5.4 0.556", "O -3.6 0.017", "O -3.6 0.507", "O -1.8 0.104", "O -1.8 0.504", "O 0.0 0.015", "O 0.0 -0.011", "O 1.8 -0.084", "O 1.8 -0.486", "O 3.6 -0.532", "O 3.6 -0.011", "O 5.5 -0.010", "O 5.5 -0.540", "O 7.3 -0.577", "O 7.3 -0.008"]}, "bonds_and_charges": {"about": "An ion's neighbours are the counter-ions within 1.27 times the mean of its three shortest bonds.", "in_a_domain": {"Hf": {"ions_by_number_of_neighbours": {"7": 3}, "shortest_mean_longest_bond_Å": [2.027, 2.144, 2.232], "least_and_most_Bader_charge": [2.73, 2.73]}, "O": {"least_and_most_Bader_charge": [-1.37, -1.35]}, "Zr": {"ions_by_number_of_neighbours": {"7": 1}, "shortest_mean_longest_bond_Å": [2.034, 2.159, 2.253], "least_and_most_Bader_charge": [2.69, 2.69]}}, "within_2.9_Å_of_the_wall": {"Hf": {"ions_by_number_of_neighbours": {"7": 4, "8": 1}, "shortest_mean_longest_bond_Å": [2.05, 2.159, 2.626], "least_and_most_Bader_charge": [2.73, 2.74]}, "O": {"least_and_most_Bader_charge": [-1.39, -1.32]}, "Zr": {"ions_by_number_of_neighbours": {"8": 1}, "shortest_mean_longest_bond_Å": [2.062, 2.237, 2.594], "least_and_most_Bader_charge": [2.7, 2.7]}}, "the_same_at_the_top_of_the_step": {"Hf": {"ions_by_number_of_neighbours": {"7": 4, "8": 2}, "shortest_mean_longest_bond_Å": [2.005, 2.174, 2.531], "least_and_most_Bader_charge": [2.72, 2.77]}, "O": {"least_and_most_Bader_charge": [-1.39, -1.34]}, "Zr": {"ions_by_number_of_neighbours": {"8": 2}, "shortest_mean_longest_bond_Å": [2.05, 2.232, 2.537], "least_and_most_Bader_charge": [2.7, 2.7]}}}, "step": {"wall's_area_in_the_cell_Å2": 36.7, "images'_energies_meV": [0, 12, 57, 167, 232, 171, 191, 144, 64, 11, 0], "share_of_the_step's_dipole_by_formal_charges": [0.0, 0.02, 0.07, 0.17, 0.32, 0.54, 0.72, 0.84, 0.92, 0.98, 1.0], "furthest_move": "O, by 1.29 Å", "field_that_would_tilt_every_image_below_the_start_to_first_order_MV_per_cm": 11.0}}, "in_r²SCAN": {"lattice_Å": {"a": 5.256, "b": 5.04, "c": 5.068}, "change_of_polarisation_as_the_wall_passes_by_Berry_phases_µC_per_cm2": 104.1}, "in_PBEsol": {"lattice_Å": {"a": 5.235, "b": 5.026, "c": 5.049}, "change_of_polarisation_as_the_wall_passes_by_Berry_phases_µC_per_cm2": 108.8}, "band_edges": {"about": "On the k-mesh, with the potentials lined up in the middles of the domains.", "r²SCAN+rVV10": {"gap_of_a_single_domain_eV": 4.706, "gap_of_the_cell_with_walls_eV": 4.569, "shifts_of_its_valence_and_conduction_edges_eV": [0.06, -0.07]}, "HSE06": {"gap_of_a_single_domain_eV": 5.83, "gap_of_the_cell_with_walls_eV": 5.727, "shifts_of_its_valence_and_conduction_edges_eV": [0.06, -0.04]}}, "structure_in_r²SCAN+rVV10": {"about": "The atoms within 5.5 Å of the plane where the domains were joined, in Å.", "cell": [[5.053, 0.0, 0.0], [0.0, 7.263, 0.0], [-0.44, 3.782, 54.558]], "atoms": ["Hf 2.575 -0.251 -5.393", "Hf 2.596 3.492 -5.272", "O 1.878 1.564 -4.792", "Zr 0.070 1.838 -3.651", "Hf 0.064 -1.896 -3.816", "O 1.326 3.703 -3.548", "O 3.854 3.537 -3.397", "O 1.848 -0.788 -3.487", "O 4.348 0.065 -4.241", "Hf 2.506 3.236 -1.787", "Hf 2.601 -0.242 -1.649", "O 1.390 1.497 -2.051", "O 3.883 1.517 -1.730", "O 1.822 -2.097 -1.254", "O 4.360 -1.471 -2.009", "Zr 0.125 -2.059 -0.085", "Hf -0.104 1.572 0.108", "O 1.299 0.006 0.123", "O 3.859 -0.464 0.134", "O 1.224 3.146 -0.127", "O 3.785 3.608 -0.100", "Hf 2.579 -0.397 1.800", "Hf 2.483 3.389 1.655", "O 1.212 5.148 1.770", "O 3.715 5.128 2.055", "O 0.725 2.174 2.013", "O 3.285 1.531 1.307", "Zr -0.048 1.753 3.815", "Hf -0.050 5.491 3.664", "O 0.707 3.724 4.261", "O 3.191 2.847 3.511", "O 1.228 -0.096 3.405", "O 3.752 0.056 3.570", "Hf 2.485 3.395 5.406", "Hf 2.470 -0.125 5.279", "O 3.214 5.200 4.811"]}, "notes_on_the_results": {"doubts": ["In r²SCAN+rVV10: The cell's two walls aren't alike, so the energy rests on their mean, while the step is one's.", "In PBEsol: The cell's two walls aren't alike, so the energy rests on their mean, while the step is one's."]}, "run_times": ["r²SCAN+rVV10 relaxation of the unit cell in our DFT code, with starts or steps proposed by the learned potential PET-MAD, and its Berry phases (12 atoms): 70 s on 8 vCPUs (AMD EPYC).", "r²SCAN+rVV10 relaxations and elastic bands of a clean wall in our DFT code, with starts or steps proposed by the learned potential PET-MAD and a rough term for long-range fields (180 atoms): 17,160 s on 16 vCPUs (Intel Xeon).", "r²SCAN+rVV10 single points in our DFT code, with a search for lower electronic states (180 atoms): 1,338 s on 16 vCPUs (AMD EPYC).", "LDA relaxation of the unit cell in our DFT code, with starts or steps proposed by the learned potential PET-MAD, and its Berry phases (12 atoms): 78 s on 8 vCPUs (AMD EPYC).", "LDA single points in our DFT code, with a search for lower electronic states (180 atoms): 407 s on 16 vCPUs (Intel Xeon).", "HSE06 relaxation of the unit cell in our DFT code, with starts or steps proposed by the learned potential PET-MAD (12 atoms): 181 s on 8 vCPUs (Intel Xeon).", "HSE06 single points in our DFT code, with a search for lower electronic states (180 atoms): 217 s on one H100.", "r²SCAN relaxation of the unit cell in our DFT code, with starts or steps proposed by the learned potential PET-MAD, and its Berry phases (12 atoms): 200 s on 8 vCPUs (AMD EPYC).", "r²SCAN relaxations and elastic bands of a clean wall in our DFT code, with starts or steps proposed by the learned potential PET-MAD and a rough term for long-range fields (180 atoms): 12,457 s on 16 vCPUs (AMD EPYC).", "r²SCAN elastic band in our DFT code, repeated with more images, with starts or steps proposed by the learned potential PET-MAD (180 atoms): 5,041 s on 16 vCPUs (AMD EPYC).", "r²SCAN single points in our DFT code, with a search for lower electronic states (180 atoms): 1,354 s on 16 vCPUs (AMD EPYC).", "PBEsol relaxation of the unit cell in our DFT code, with starts or steps proposed by the learned potential PET-MAD, and its Berry phases (12 atoms): 93 s on 8 vCPUs (AMD EPYC).", "PBEsol relaxations and elastic bands of a clean wall in our DFT code, with starts or steps proposed by the learned potential PET-MAD and a rough term for long-range fields (180 atoms): 23,778 s on 16 vCPUs (Intel Xeon).", "PBEsol elastic band in our DFT code, repeated with more images, with starts or steps proposed by the learned potential PET-MAD (180 atoms): 5,112 s on 16 vCPUs (Intel Xeon 6975P-C).", "PBEsol single points in our DFT code, with a search for lower electronic states (180 atoms): 525 s on 16 vCPUs (Intel Xeon 6975P-C)."]}